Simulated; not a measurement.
{"formula": "SrIrO3", "space_group": "C2/c", "property": "magnetic ground state among collinear orders", "method": {"name": "r²SCAN", "program": "dft", "known_error": "On oxides and halides that come out as metals without a U in our tests, it told rightly whether a magnet has a net moment or is an antiferromagnet in 25 of 44, and gave moments to 32 of 38 that have no magnetic order. Its competing phases and elements may have used one too. Put on one zero, their energies agreed within 0.13 meV per atom in nine of ten, but about one magnetic run in fifty ended in another state."}, "notes": ["The moments are spins alone, and a site's is that within a sphere whose radius is about 0.4 of its atom's shortest bond. That holds only a third to three quarters of a 4d or 5d ion's spin.", "A label such as Ir1 counts that element's sites, in the structure's order.", "A real form can lie above another if it is made at high pressure or temperature. DFT can also misrank two forms, as r²SCAN puts rutile above anatase, and hcp Co above bcc.", "Without a U, r²SCAN can turn an insulating oxide or halide with moments into a metal.", "r²SCAN can give a metal moments that are too large, or that the real one lacks, and can choose the wrong order."], "caution": "Some of these results are doubtful; see the notes after them.", "structure": {"cell": {"a": 5.612, "b": 9.569, "c": 14.219, "beta": 93.4}, "sites": [["Sr", "4e", 0, 0.0079, 0.25], ["Sr", "8f", 0.0156, 0.3337, 0.6003], ["Ir", "4a", 0, 0, 0], ["Ir", "8f", 0.021, 0.336, 0.1538], ["O", "4e", 0, 0.4953, 0.25], ["O", "8f", 0.0773, 0.1491, 0.094], ["O", "8f", 0.1738, 0.0939, 0.8999], ["O", "8f", 0.1972, 0.403, 0.455], ["O", "8f", 0.231, 0.2644, 0.2646]], "relaxed_in": "r²SCAN", "starting_structure": "a calculated one from the Materials Project"}, "values": {"magnetic_order": "ferromagnetic", "kind_of_order_is_decided_in_this_method": true, "net_moment_μB_per_formula_unit": 1.0, "magnetisation_T": 0.18, "site_moments_μB": {"Ir1": 0.61, "Ir2": 0.4, "O1": 0.06, "O2": 0.13, "O3": 0.12, "O4": 0.16, "O5": 0.06}, "spin_polarisation_at_fermi_level_percent": -79, "list_of_orders": [{"order": "parallel spins", "energy_meV_per_magnetic_atom": 0}, {"order": "spins opposed in none of the Ir2–Ir2 pairs at 2.76 Å, 1/3 of the Ir1–Ir2 pairs at 3.89 Å and none at 5.69 Å (0.3 to 0.5 μB on Ir)", "energy_meV_per_magnetic_atom": 10.9}, {"order": "spins opposed in 1/3 of the Ir1–Ir2 pairs at 3.89 Å and all at 5.69 Å (0.4 μB on only 2/3 of the Ir)", "energy_meV_per_magnetic_atom": 12.5}]}, "measured": ["Measurements find no magnetic order, down to 1.7 K, by magnetic susceptibility and heat capacity, on a single crystal (Cao et al., arXiv:0706.4319, 2007)."], "ground_state": {"method": "r²SCAN", "program": "dft", "energy_above_hull_meV_per_atom": 36}, "notes_on_the_results": {"notes": ["By their coarse meshes of k-points, the list's energies can be several meV off.", "The polarisation is averaged over about 0.1 eV, and is negative since it favours the minority spin.", "The crystal lies 36 meV per atom above another structure of this formula, one built by analogy with a form of CaIrO₃, in space group Cmcm.", "The pairs that O bridges at over 140° are Ir–O–Ir at 3.89 Å (149 to 153°).", "This is the lowest state found from 14 collinear starts. The list's distances and energies, per Ir, are from rougher runs with fewer k-points, on the structure relaxed from parallel spins. With the two compared states relaxed and with the full k-points, the best other state (spins opposed in none of the Ir2–Ir2 pairs at 2.76 Å, half of Ir1–Ir2 at 3.89 Å and half at 5.69 Å) lies 4.8 meV per Ir higher. The list leaves out further states, from +13.9 up.", "The majority spin has a gap of 1.83 eV, with the Fermi level within 0.05 eV of its lower edge.", "Its bands and formation energy have no values with spin–orbit coupling, since the run with it ended with other moments than the run without, which may or may not be the coupling's doing.", "Their spin moments in μB with the coupling, and in brackets without it, are: Ir 0.00 (0.40 to 0.61), O 0.00 (0.11), net 0.00 (1.00) per formula unit.", "The ground state leaves out spin–orbit coupling, which is strong on Ir, and can change or remove the moments, and with them the order and any gap."]}}